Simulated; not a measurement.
{"formula": "Ti4PdBi2", "space_group": "I4/mcm", "property": "magnetic ground state among collinear orders", "method": {"name": "r²SCAN", "program": "dft", "known_error": "On metals with no moment on V to Ni or in an f shell in our tests, it told rightly whether a magnet has a net moment or is an antiferromagnet in 4 of 7, gave moments to 7 of 18 that have no magnetic order, and made weak magnets' moments several times too large. Its competing phases and elements may have used any of our builds. Put on one zero, their energies agreed within 0.13 meV per atom in nine of ten, but about one magnetic run in fifty ended in another state."}, "notes": ["The moments are spins alone, and a site's is that within a sphere whose radius is about 0.4 of its atom's shortest bond.", "The values with spin–orbit coupling rest on a further run, with no atom moved and the spins started along c. All the others leave it out.", "r²SCAN can give a metal moments that are too large, or that the real one lacks, and can choose the wrong order."], "caution": "Some of these results are doubtful; see the notes after them.", "values": {"magnetic_order": "antiferromagnetic", "kind_of_order_is_decided_in_this_method": false, "net_moment_μB_per_formula_unit": 0.0, "site_moments_μB": {"Ti": [0.94, -0.94, 0.75, -0.75], "Bi": [0.08, -0.08, 0.04, -0.04]}, "with_spin_orbit": {"sizes_of_spin_moments_μB": {"Ti": {"from": 0.76, "to": 0.95}}}, "without_it_on_the_same_k_points": {"sizes_of_spin_moments_μB": {"Ti": {"from": 0.75, "to": 0.93}}}, "list_of_orders": [{"order": "parallel spins", "energy_meV_per_magnetic_atom": 0}, {"order": "the ground state's order (spins opposed in none of the Ti–Ti pairs at 3.10 Å, half at 3.12 Å, none at 3.15 Å and half at 4.39 Å)", "energy_meV_per_magnetic_atom": 1.4}, {"order": "spins opposed in none of the Ti–Ti pairs at 3.10 Å, all at 3.12 Å, none at 3.15 Å and all at 4.39 Å", "energy_meV_per_magnetic_atom": 11.3}, {"order": "spins opposed in none of the Ti–Ti pairs at 3.10 Å, half at 3.12 Å, half at 3.15 Å and half at 4.39 Å", "energy_meV_per_magnetic_atom": 13.3}, {"order": "spins opposed in all of the Ti–Ti pairs at 3.10 Å, none at 3.12 Å, all at 3.15 Å and all at 4.39 Å (0.6 μB on Ti)", "energy_meV_per_magnetic_atom": 25}]}, "structure": {"cell": {"a": 10.645, "c": 5.065}, "sites": [["Ti", "16k", 0.0842, 0.2074, 0], ["Pd", "4a", 0, 0, 0.25], ["Bi", "8h", 0.1418, 0.6418, 0]], "relaxed_in": "r²SCAN", "starting_structure": "a calculated one, made by putting other elements into a structure from the Materials Project or the Crystallography Open Database and relaxing it with the learned potential PET-OMat"}, "ground_state": {"method": "r²SCAN", "program": "dft", "energy_above_hull_meV_per_atom": 21}, "notes_on_the_results": {"notes": ["By their coarse meshes of k-points, the list's energies can be several meV off.", "The magnetic order is undecided, since the lowest states are too close to rank with confidence. One of them has a net moment of 4.0 μB per formula unit, and the values are for another. Spins are parallel out to 3.10 Å, and opposed in 1/3 of the Ti–Ti pairs at 3.14 Å and in half at 3.37 Å.", "This is the lowest state found from 12 collinear starts. The list's distances and energies, per Ti, are from rougher runs with fewer k-points, on the structure relaxed from parallel spins. With the two compared states relaxed and with the full k-points, this state lies 3.1 meV per Ti below parallel spins. The list leaves out further states, from +19.7 up.", "In its magnetic order, a distortion strains the crystal by up to 0.6% and shifts atoms by up to 0.01 Å, which is averaged out in the structure that is given."]}}